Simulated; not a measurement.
{"title": "SF₆ breaking its S–F bond, on bare rutile TiO₂(110)", "sort": "an etchant's dissociation", "process": "chemical etching, by neutral molecules or atoms in a vacuum, with no ions, light or solvent", "equation": "the surface + SF₆(g) → F (on 1 Ti) + SF₅ (on 1 O)", "notation": "A star marks an atom that is bound to the rest of the solid, a dot a dangling bond, and (g) one molecule or atom in the gas.", "surface": "bare rutile TiO₂(110).", "molecules": ["SF₆, sulfur hexafluoride"], "series": [{"series": "A molecule breaks one of its bonds on a bare surface (the surface: bare rutile TiO₂(110))", "what_changes": "the etchant", "here": "SF₆"}, {"series": "A molecule breaks one of its bonds on a bare surface (the etchant: SF₆)", "what_changes": "the surface and its site", "here": "bare rutile TiO₂(110)"}], "method": {"slab": "The slab was cut from the bulk crystal, with 3 trilayers, of which the lowest is held. Its back has split water, which stands in for the crystal below. For this record DFT relaxed all but the 54 held atoms of the slab's 126 (Ti₃₆H₁₂O₇₈), in a periodic cell of 10.97 by 10.97 Å at 72° (1.15 nm²) that is 27.5 Å high.", "dft": "Plane-wave PAW DFT, with a cutoff of 570 eV (around which the plane waves fade out), a 2×2 mesh of k-points shifted from Γ by 0.5 and 0.5 of a step, Gaussian smearing of 0.01 eV and a dipole correction. Each gas is one molecule in a box, at the same cutoff. Structures were converged on r²SCAN+rVV10's own forces, to 0.03 eV/Å unless a doubt says otherwise, by our optimiser, in which a learned potential only chooses the next point. Each energy is then a single point with a search for lower electronic states, magnetic ones included. The values in HSE06-D3(BJ), rev-vdW-DF2 and RPBE are such single points on r²SCAN+rVV10's structures, and not those methods' own minima or saddles. RPBE has no dispersion term, so can put a state that dispersion binds, as it does a large adsorbed molecule, far too high.", "search": "Paths were searched with the potential PET-MAD (PET-MAD-S 1.6, learned from r²SCAN without spin), with D3(BJ) added. From 1 choice of reacting atoms it relaxed 106 poses with the bonds half made, tried to climb from 12 of them to saddles, and drove the bonds from 26 other starts, and found 7 paths, repeats included. 2 of the lowest paths were then tried in DFT. The record gives one that runs downhill from the gas if there is one, and otherwise the lowest, preferring those without side reactions. Each saddle has a negative curvature in DFT, and was followed down on both sides. A lower path, or another reaction altogether, may exist. Any barrier between the gas and the path's start wasn't searched for in DFT. Beside those counts, a second search from 28 new starts, with another learned potential, offered DFT one further path. The path that is given came from it. The lowest product was sought from poses of the whole gas, and then by 649 relaxations in another learned potential, with the fragments set down at random sites or as in like cases' products. DFT relaxed 3 of the forms that those searches gave. The times that are listed leave out those searches' runs on the potentials.", "zero_point_terms": "They are harmonic, from the vibrations of 16 atoms at and around the reacting bonds, with all the others held.", "warnings": "The optimiser's points go through the program's interface for dynamics, which can warn of a trajectory's energy whenever the search jumps to an unrelated structure. A real change of electronic state at a given structure shows against its single point, and is then listed as a doubt."}, "known_errors": ["This sort of step hasn't been checked against measurements. Where 17 saddles from the same search were set against experiments, mostly for small molecules on silicon and metals, r²SCAN+rVV10's energy from the gas was off by 0.38 eV on average (70% of their mean size), and too low in 16.", "In a random 44 steps with a whole barrier, a harder search from another seed moved that by a mean 0.04 eV (3%), and lowered no highest saddle by over 0.05 eV, but in two it found only a barrier 0.3 or 0.5 eV (5 or 48%) higher. Of eight with a partial or stray path, it lowered one by 1.05 eV (75% of those barriers' mean). Of 11 with no barrier, it gave a saddle in one. ", "Energies are electronic ones, extrapolated to no smearing, with no zero-point, thermal or entropy terms and no spin–orbit coupling. They hold for this slab and coverage, and the slab's size wasn't varied for this case.", "The usual search tries only some starts, at nearby pairs of sites, so for a dissociation it can miss a much easier route, such as an attack from another side or by a farther atom."], "doubts": ["Some of these results are doubtful; see the notes after them."], "reacting_bonds": {"mechanism_searched": "One S–F bond parts. The halves were drawn towards open atoms of the surface, but are free to end anywhere, or to part further.", "site_and_mechanism": "with F drawn to Ti and S to O", "bonds_to_break": ["F128–S127"], "pairs_that_the_search_drew_together": ["Ti97–F128", "O121–S127"]}, "outcome": "One saddle was found on the path.", "values": [{"quantity": "barrier", "definition": "The energy of the saddle less that of the path's start.", "eV": {"r²SCAN+rVV10": 2.05, "HSE06-D3(BJ)": 2.83, "rev-vdW-DF2": 1.58, "RPBE": 1.2}, "agreement": "The slab's 3 methods with dispersion span 1.25 eV, or 61% of r²SCAN+rVV10's value.", "zero_point_term_to_add_eV": {"r²SCAN+rVV10": -0.11}}, {"quantity": "saddle's energy from the gas", "definition": "The energy of the saddle less that of the reactants apart. It's negative where the saddle lies below the gas's level.", "eV": {"r²SCAN+rVV10": 1.56, "HSE06-D3(BJ)": 2.4, "rev-vdW-DF2": 1.27, "RPBE": 1.55}, "agreement": "The slab's 3 methods with dispersion agree on the sign, and span 1.13 eV, or 72% of r²SCAN+rVV10's value. RPBE, without dispersion, has the same sign as r²SCAN+rVV10.", "zero_point_term_to_add_eV": {"r²SCAN+rVV10": -0.1}}, {"quantity": "reverse barrier", "definition": "The energy of the saddle less that of the path's end.", "eV": {"r²SCAN+rVV10": 3.2, "HSE06-D3(BJ)": 4.02, "rev-vdW-DF2": 2.66, "RPBE": 1.99}, "agreement": "The slab's 3 methods with dispersion span 1.36 eV, or 42% of r²SCAN+rVV10's value.", "zero_point_term_to_add_eV": {"r²SCAN+rVV10": -0.11}}, {"quantity": "largest rise", "definition": "Each method's own largest rise from one state to a later one, between the reactants and the products, among the states that it calculated. In r²SCAN+rVV10 it's from the path's start to the saddle.", "eV": {"r²SCAN+rVV10": 2.05, "HSE06-D3(BJ)": 2.83, "rev-vdW-DF2": 1.58, "RPBE": 1.55}, "agreement": "The slab's 3 methods with dispersion span 1.25 eV, or 61% of r²SCAN+rVV10's value.", "zero_point_term_to_add_eV": {"r²SCAN+rVV10": -0.11}}, {"quantity": "adsorption energy", "definition": "The energy of the path's start less that of the reactants apart. It's negative where the gas binds, before it reacts. Only places near the reacting sites were searched.", "eV": {"r²SCAN+rVV10": -0.49, "HSE06-D3(BJ)": -0.43, "rev-vdW-DF2": -0.31, "RPBE": 0.35}, "agreement": "The slab's 3 methods with dispersion agree on the sign, and span 0.18 eV, or 37% of r²SCAN+rVV10's value. RPBE, without dispersion, has the opposite sign to r²SCAN+rVV10.", "zero_point_term_to_add_eV": {"r²SCAN+rVV10": 0.02}}, {"quantity": "reaction energy", "definition": "The energy of the path's end less that of the reactants apart. It's negative where the step releases energy. The product is the minimum in which this path ends, and may not be the lowest.", "eV": {"r²SCAN+rVV10": -1.64, "HSE06-D3(BJ)": -1.62, "rev-vdW-DF2": -1.39, "RPBE": -0.44}, "agreement": "The slab's 3 methods with dispersion agree on the sign, and span 0.25 eV, or 15% of r²SCAN+rVV10's value. RPBE, without dispersion, has the same sign as r²SCAN+rVV10.", "zero_point_term_to_add_eV": {"r²SCAN+rVV10": 0.01}}], "notes": ["A separate search over sites and conformers found no product of this equation alone that lies more than 0.05 eV below this path's.", "The first search's path had its top at +1.56 eV from the reactants apart in r²SCAN+rVV10, and a saddle at which none of the step's bonds was clearly changing. So the search was repeated from another seed. That gave a path whose saddles and end reach +1.56 eV, and whose end, which may be no minimum or may have reacted further, lies at -1.64 eV. It was less sound or not clearly better, so this record gives the first. The first's end lies at -1.64 eV.", "HSE06-D3(BJ)'s values are less sure, since the program warned of the saddle (gap may close)."], "states": {"about": "All of these are r²SCAN+rVV10's, unless a key names another method. An atom's number is its place in the cell, and a bonded neighbour is any atom within about 1.3 times the sum of the covalent radii, which at a saddle can be a mere contact. Energies count from the surface before the step, with any arriving gas far away. An imaginary wavenumber is from DFT's curvature along a direction that the optimiser's model gave, so its size is a lower limit. Atoms' moments are Hirshfeld's. A slab's gap and edges are those of the whole thin slab at its k-points, surface states and underside included, so they aren't the material's own. Those points omit Γ, so they can overstate even the slab's gap, and serve only to compare states. Where a molecule has no bound empty level, its LUMO is a state of its box. The dipole is the whole cell's, and is positive where its positive end is on top.", "in_order": [{"state": "the surface before the step", "is": "a minimum", "bonded_neighbours_Å": {"Ti97": "O85 1.80, O109 1.94, O118 1.94, O114 1.94, O117 1.94", "O121": "Ti108 1.82, Ti103 1.82"}, "bader_charges_e": {"Ti97": 2.33, "O121": -1.04}, "gap_eV": {"r²SCAN+rVV10": 2.38, "HSE06-D3(BJ)": 3.51}, "band_edges_from_the_vacuum_eV": {"r²SCAN+rVV10": {"highest_filled": -7.6, "lowest_empty": -5.22}, "HSE06-D3(BJ)": {"highest_filled": -8.33, "lowest_empty": -4.82}}, "dipole_e_Å": -0.52}, {"state": "the arriving gas", "is": "a molecule of SF₆", "lengths_Å": {"F128–S127": 1.57}, "bonded_neighbours_Å": {"S127": "F129 1.57, F133 1.57, F131 1.57, F132 1.57, F128 1.57, F130 1.57", "F128": "S127 1.57"}, "bader_charges_e": {"S127": 4.15, "F128": -0.69}, "homo_lumo_gap_eV": {"r²SCAN+rVV10": 8.23, "HSE06-D3(BJ)": 10.01}}, {"state": "the path's start", "is": "a minimum", "energy_eV": -0.49, "lengths_Å": {"F128–S127": 1.61, "Ti97–F128": 2.6, "O121–S127": 4.19}, "bonded_neighbours_Å": {"Ti97": "O85 1.80, O114 1.93, O117 1.94, O109 1.94, O118 1.95", "O121": "Ti108 1.82, Ti103 1.82", "S127": "F132 1.56, F129 1.56, F131 1.56, F133 1.56, F130 1.60, F128 1.61", "F128": "S127 1.61"}, "bader_charges_e": {"Ti97": 2.33, "O121": -1.04, "S127": 4.14, "F128": -0.7, "sum over the atoms from the gas": -0.01}, "gap_eV": {"r²SCAN+rVV10": 2.38, "HSE06-D3(BJ)": 3.51}, "dipole_e_Å": -0.25}, {"state": "the saddle", "is": "a saddle", "energy_eV": 1.56, "lengths_Å": {"F128–S127": 2.9, "Ti97–F128": 1.78, "O121–S127": 3.28}, "imaginary_wavenumber_per_cm": 27, "bonded_neighbours_Å": {"Ti97": "F128 1.78, O109 1.96, O114 1.96, O118 1.96, O117 1.96, O85 2.21", "O121": "Ti108 1.82, Ti103 1.82", "S127": "F133 1.55, F130 1.60, F132 1.60, F131 1.60, F129 1.60", "F128": "Ti97 1.78"}, "bader_charges_e": {"Ti97": 2.4, "O121": -1.05, "S127": 3.45, "F128": -0.62, "sum over the atoms from the gas": -0.44}, "moments_muB": {"cell": 1.0, "S127": 0.37}, "gap_eV": {"r²SCAN+rVV10": 0.0, "HSE06-D3(BJ)": 0.02}, "dipole_e_Å": -0.46, "other_bonds_since_the_reactants": "O85–Ti97 parted"}, {"state": "the path's end", "is": "a minimum", "energy_eV": -1.64, "lengths_Å": {"F128–S127": 3.62, "Ti97–F128": 1.75, "O121–S127": 1.59}, "bonded_neighbours_Å": {"Ti97": "F128 1.75, O118 1.96, O117 1.96, O109 1.96, O114 1.97, O85 2.26", "O121": "S127 1.59, Ti108 2.12, Ti103 2.12", "S127": "F131 1.58, F129 1.58, F133 1.59, F130 1.60, F132 1.60, O121 1.59", "F128": "Ti97 1.75"}, "bader_charges_e": {"Ti97": 2.4, "O121": -1.33, "S127": 4.05, "F128": -0.58, "sum over the atoms from the gas": -0.02}, "gap_eV": {"r²SCAN+rVV10": 2.41, "HSE06-D3(BJ)": 3.57}, "dipole_e_Å": -0.91, "other_bonds_since_the_reactants": "O85–Ti97 parted"}]}, "structures": {"about": "Positions in Å of the reacting groups and the atoms that hold them, with the vacuum along +z. The minima and saddles are r²SCAN+rVV10's. The slab is periodic in its plane, so two bonded atoms may be printed a cell apart.", "the path's start": "O85 3.34 10.46 12.85; Ti97 3.33 10.45 14.65; Ti103 2.61 13.93 15.01; Ti108 0.22 12.20 15.00; O109 3.80 12.31 14.96; O114 1.41 10.57 14.90; O117 2.86 8.59 14.91; O118 5.24 10.34 14.96; O121 1.42 13.05 16.08; S127 2.16 9.62 18.37; F128 3.06 10.31 17.23; F129 3.09 8.37 18.32; F130 1.24 8.95 17.25; F131 3.07 10.28 19.46; F132 1.23 10.87 18.36; F133 1.28 8.94 19.47", "the saddle": "O85 3.33 10.45 12.85; Ti97 3.32 10.46 15.05; Ti103 2.61 13.95 15.01; Ti108 0.21 12.19 15.01; O109 3.82 12.35 14.88; O114 1.37 10.55 14.88; O117 2.84 8.57 14.91; O118 5.27 10.35 14.91; O121 1.44 13.02 16.07; S127 2.18 11.98 19.09; F128 3.28 10.52 16.83; F129 1.92 10.41 19.27; F130 0.64 12.19 18.74; F131 3.75 11.73 19.29; F132 2.47 13.51 18.75; F133 1.96 12.27 20.59", "the path's end": "O85 3.33 10.45 12.84; Ti97 3.34 10.43 15.10; Ti103 2.74 14.01 14.85; Ti108 0.11 12.09 14.85; O109 3.81 12.33 14.92; O114 1.39 10.56 14.92; O117 2.84 8.55 14.89; O118 5.29 10.34 14.89; O121 1.41 13.07 16.21; S127 1.30 13.22 17.79; F128 3.37 10.40 16.85; F129 1.04 11.67 17.97; F130 -0.27 13.47 17.72; F131 2.86 12.99 17.97; F132 1.53 14.80 17.72; F133 1.19 13.37 19.37"}, "notes_on_the_results": {"doubts": ["Binding on this face swings with the number of layers. On the bare slab, split water is bound about 0.1 eV (8%) more strongly than the mean for six and seven layers, and NH₃ within 2% of it. The slab's highest filled level lies in its lower half, about 0.3 eV inside the upper half's gap.", "In the saddle the total moment doesn't fit the number of electrons, since levels are partly filled over the k-points. That is no true spin state of one reacting site.", "At the saddle none of the step's own bonds is clearly forming or breaking: each is either well beyond a bond's length or little changed by the unstable mode, in which F132 moves most. So it's either a very loose saddle or that of another motion on the way, such as a group's turning. Values that rest on it are this path's, and a better path may lie lower."]}, "run_times": ["search for the step's paths with the learned potential PET-MAD and D3(BJ), 2 runs (133 atoms): 3,659 to 5,334 s each on 16 vCPUs (Intel Xeon).", "starts for a second search with the learned potential PET-MAD and D3(BJ), 2 runs (133 atoms): 408 to 514 s each on 8 vCPUs (AMD EPYC).", "searches for saddles and their ends with a learned potential, and not DFT, 2 runs (133 atoms): 42 to 45 s each on one shared H100.", "single points on a second search's paths with the learned potential PET-MAD and D3(BJ), 2 runs (133 atoms): 70 to 72 s each on 4 vCPUs (AMD EPYC).", "r²SCAN+rVV10 relaxation, with the learned potential PET-MAD choosing the steps, 9 runs (126 to 133 atoms): 116 to 695 s each on 16 vCPUs (AMD EPYC, AMD EPYC 9755, Intel Xeon, Intel Xeon 6975P-C).", "r²SCAN+rVV10 single point, with a search for lower electronic states, 21 runs (126 to 133 atoms): 220 to 3,284 s each on 16 vCPUs (AMD EPYC, AMD EPYC 9755, Intel Xeon, Intel Xeon 6975P-C).", "r²SCAN+rVV10 relaxation of a molecule in the DFT code, with the learned potential PET-MAD choosing the steps (7 atoms): 19 s on 8 vCPUs (AMD EPYC).", "r²SCAN+rVV10 single point of a molecule in the DFT code, with a search for lower electronic states (7 atoms): 17 s on 8 vCPUs (AMD EPYC).", "r²SCAN+rVV10 search for saddles and their ends in the DFT code, with the learned potential PET-MAD choosing the steps, 4 runs (133 atoms): 2,635 to 9,609 s each on 16 vCPUs (AMD EPYC, Intel Xeon).", "rev-vdW-DF2 single point of a molecule in the DFT code, with a search for lower electronic states (7 atoms): 13 s on 8 vCPUs (AMD EPYC).", "RPBE single point of a molecule in the DFT code, with a search for lower electronic states (7 atoms): 8 s on 8 vCPUs (AMD EPYC).", "HSE06-D3(BJ) single point of a molecule in the DFT code, with a search for lower electronic states (7 atoms): 31 s on 8 vCPUs (AMD EPYC).", "rev-vdW-DF2 single point, with a search for lower electronic states (126 atoms): 407 s on 16 vCPUs (Intel Xeon).", "RPBE single point, with a search for lower electronic states (126 atoms): 94 s on 16 vCPUs (AMD EPYC).", "HSE06-D3(BJ) single point, with a search for lower electronic states (126 atoms): 2,253 s on 16 vCPUs (Intel Xeon).", "rev-vdW-DF2 single points on 3 structures in the DFT code, with a search for lower electronic states, 2 runs (133 atoms): 1,599 to 1,935 s each on 16 vCPUs (AMD EPYC).", "RPBE single points on 3 structures in the DFT code, with a search for lower electronic states, 2 runs (133 atoms): 1,616 to 1,713 s each on 16 vCPUs (Intel Xeon).", "HSE06-D3(BJ) single points on 3 structures in the DFT code, with a search for lower electronic states, 2 runs (133 atoms): 170 to 182 s each on one H100.", "r²SCAN+rVV10 force constants by finite differences in the DFT code, 7 runs (126 to 133 atoms): 1,572 to 10,095 s each on 16 vCPUs (AMD EPYC, Intel Xeon).", "r²SCAN+rVV10 force constants by finite differences in the DFT code (7 atoms): 94 s on 8 vCPUs (AMD EPYC)."]}